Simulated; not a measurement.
{"formula": "Li4GaCr3O8", "space_group": "P2/m", "property": "refractive index and optical absorption", "method": {"name": "r²SCAN+U by independent particles, moved to HSE06's gap, without excitons, local fields, phonons or spin–orbit coupling", "program": "dft", "known_error": "We have no test on magnets, and in our tests on 54 other crystals with direct gaps over 1.2 eV, it missed the refractive index measured below the gap by 3% on average."}, "notes": ["In a magnet one shift for all transitions is crude, and those within an ion's own shell, which colour many such crystals, are missing.", "The onsets share the error of HSE06's gap. In our tests on 44 magnetic insulators of 3d metals, HSE06 missed the measured gap, mostly an edge of absorption, by 0.7 eV on average, and was usually too wide.", "The remaining notes are on the crystal's structure and ground state.", "In our tests on oxides, the gap in r²SCAN with a U missed measured ones by 0.5 eV on average, and was about as often too wide as too narrow.", "r²SCAN+U can choose the wrong magnetic order, or give one to a crystal that really has none."], "values": {"refractive_index_at_long_wavelengths": 1.96, "electronic_permittivity": 3.85, "refractive_index_at_589_nm": 2.0, "refractive_index_at_589_nm_by_polarisation": {"perpendicular to the ab plane": 1.91, "along b": 2.04, "along a": 2.04}, "birefringence_at_long_wavelengths": 0.121, "birefringence_at_589_nm": 0.132, "abbe_number": 40, "onset_of_direct_absorption_at_1_per_μm_eV": 5.27, "onset_above_band_gap_eV": 0.16, "onset_of_direct_absorption_at_10_per_μm_eV": 5.53, "direct_absorption_at_589_nm_per_μm": 0, "efficiency_of_an_ideal_solar_cell_0.5_μm_thick_by_direct_absorption_percent": 0.0}, "structure": {"cell": {"a": 5.022, "b": 5.82, "c": 5.078, "beta": 109.22}, "sites": [["Li", "1a", 0, 0, 0], ["Li", "1b", 0, 0.5, 0], ["Li", "2j", 0.5, 0.2498, 0], ["Ga", "1g", 0.5, 0, 0.5], ["Cr", "1h", 0.5, 0.5, 0.5], ["Cr", "2k", 0, 0.2495, 0.5], ["O", "2m", 0.2438, 0, 0.7262], ["O", "2n", 0.2402, 0.5, 0.726], ["O", "4o", 0.2591, 0.249, 0.2738]], "relaxed_in": "r²SCAN+U (U = 1 eV on Cr)", "starting_structure": "a calculated one from the Materials Project"}, "ground_state": {"method": "r²SCAN+U", "program": "dft", "energy_above_hull_meV_per_atom": 12, "magnetic_order": "antiferromagnetic"}, "notes_on_the_results": {"notes": ["Every transition is moved up by 1.51 eV, which makes the least direct gap 5.12 eV, as in HSE06. That is also its band gap. The calculated cell, of 32 atoms, is nearly 8 copies of a smaller one, whose bands it folds together, so the least direct gap here may be an indirect gap of that smaller cell.", "The transition across r²SCAN+U's least direct gap is forbidden or nearly so: its Kane energy 2|p|²/m is under 0.01 eV. The first transition at that point whose mean Kane energy is 1 eV or more lies 2.07 eV higher.", "Some polarisation reaches 1 per μm at 5.26 eV, and at 5.36 eV all of them do, a spread of 0.10 eV. The first polarisation lies along b and the last at 3° from c, 90° apart.", "Up to 12 eV, the mean ε₂, smoothed by 0.1 eV, has peaks of 1.2 at 6.1 eV, 6.1 at 7.9 eV and 6.2 at 8.6 eV."]}, "run_times": {"this_property": ["HSE06 single point with band energies (32 atoms, 24 k-points, bands at 7 k-points, spin-polarised): 1.7 min on 16 vCPUs (Intel Xeon).", "r²SCAN+U single point with independent-particle optics (32 atoms, 144 k-points, 218 bands, k·p interpolation between the k-points, spin-polarised): 2.6 min on 16 vCPUs (Intel Xeon).", "r²SCAN+U single point with independent-particle optics (32 atoms, 144 k-points, 1 k-point for the optics, 77 empty bands, spin-polarised): 47 s on 16 vCPUs (Intel Xeon).", "Together these used 81 vCPU-minutes."]}}